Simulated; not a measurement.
{"formula": "C32H22O2", "space_group": "P-1", "property": "Bader charges", "method": {"name": "r²SCAN+rVV10, with Bader's analysis of the density", "program": "our DFT code", "known_error": "In our tests on over 100 crystals, our DFT code's and VASP's mean charges of an element differed by 0.01 e in the median, and by about 0.3 e at most, in perchlorates, where our DFT code's match a calculation with all the electrons."}, "notes": ["Sites are numbered by element in the order of the structure's list, and are given only where an element's atoms differ by 0.05 e or more.", "A Bader charge is not an oxidation state: in a salt it's usually smaller, and in an alloy it also counts how the atoms share the space.", "Our own script averages the atoms' charges, and gives any maximum of the density on a bond between two like atoms of a non-metal or metalloid to those atoms."], "caution": "The crystal's structure or ground state is in some doubt; see the notes after the results.", "values": {"mean_charges_e": {"C": 0.04, "H": 0.05, "O": -1.19}, "charges_of_unlike_sites_e": {"C1": 0.0, "C2": -0.04, "C3": 0.0, "C4": 0.0, "C5": -0.04, "C6": -0.03, "C7": -0.03, "C8": -0.06, "C9": -0.05, "C10": -0.03, "C11": -0.02, "C12": -0.04, "C13": -0.04, "C14": 0.02, "C15": 1.02, "C16": -0.03, "H1": 0.03, "H2": 0.05, "H3": 0.09, "H4": 0.02, "H5": 0.11, "H6": 0.04, "H7": 0.05, "H8": 0.08, "H9": 0.03, "H10": 0.04, "H11": 0.03}, "mean_basin_volumes_Å3": {"C": 10.3, "H": 6.3, "O": 18.3}}, "structure": {"cell": {"a": 3.858, "b": 9.51, "c": 14.077, "alpha": 79.31, "beta": 87.06, "gamma": 86.11}, "sites": [["C", "2i", 0.0087, 0.1508, 0.485], ["C", "2i", 0.0331, 0.3022, 0.4683], ["C", "2i", 0.1523, 0.9216, 0.4288], ["C", "2i", 0.1645, 0.0726, 0.4137], ["C", "2i", 0.1985, 0.3733, 0.3871], ["C", "2i", 0.227, 0.4201, 0.8509], ["C", "2i", 0.2705, 0.867, 0.2628], ["C", "2i", 0.2965, 0.3715, 0.9476], ["C", "2i", 0.3092, 0.8373, 0.359], ["C", "2i", 0.3466, 0.1505, 0.3324], ["C", "2i", 0.3568, 0.831, 0.0949], ["C", "2i", 0.361, 0.296, 0.3191], ["C", "2i", 0.3629, 0.3427, 0.7819], ["C", "2i", 0.4258, 0.7841, 0.1926], ["C", "2i", 0.4227, 0.7969, 0.9226], ["C", "2i", 0.4953, 0.7538, 0.0253], ["H", "2i", 0.0806, 0.638, 0.4784], ["H", "2i", 0.0612, 0.5164, 0.829], ["H", "2i", 0.1037, 0.9592, 0.2322], ["H", "2i", 0.2137, 0.4888, 0.3758], ["H", "2i", 0.1908, 0.9272, 0.073], ["H", "2i", 0.1947, 0.4294, 1.0035], ["H", "2i", 0.3012, 0.3808, 0.7069], ["H", "2i", 0.4863, 0.0927, 0.2817], ["H", "2i", 0.4213, 0.266, 0.1252], ["H", "2i", 0.5095, 0.3521, 0.258], ["H", "2i", 0.4653, 0.7419, 0.39], ["O", "2i", 0.2109, 0.891, 0.8887]], "relaxed_in": "r²SCAN+rVV10", "starting_structure": "a measured one from the Crystallography Open Database"}, "ground_state": {"method": "r²SCAN+rVV10", "program": "our DFT code", "energy_above_hull_meV_per_atom": 201, "magnetic_order": "none"}, "notes_on_the_results": {"notes": ["The remaining notes are on the crystal's structure and ground state.", "Its volume ends 6% smaller than in the measured structure from which it began. The calculation leaves out thermal and zero-point expansion.", "In our tests on crystals of molecules, so narrow a gap in r²SCAN+rVV10 was typically 25 to 40% narrower than HSE06's, which may itself be too narrow."]}, "run_times": {"this_property": ["Our DFT code, r²SCAN+rVV10 single point with Bader charges (56 atoms, 80 k-points): 85 s on 16 vCPUs (Intel Xeon)."]}}